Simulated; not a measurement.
{"property": "capture of carriers at a defect's level", "host": "α-Al₂O₃", "formula": "Al2O3", "space_group": "R-3c", "defect": "Zn on a site of Al next to a vacancy of O", "symbol": "Zn_Al–v_O", "level": "(+2/+1)", "series": ["Capture at the levels of Zn_Al–v_O in α-Al₂O₃", "Capture at the (+2/+1) level of Zn_Al in α-Al₂O₃, alone and with a neighbouring defect", "Capture at the (+2/+1) level of v_O in α-Al₂O₃, alone and with a neighbouring defect"], "method": "Every value is calculated by DFT, and not measured, in our plane-wave PAW DFT code. Each is under its method's name: the screened hybrid HSE06; DD-r²SCAN, which is r²SCAN with a share of 1/ε∞ = 0.322 of unscreened exact exchange; the middle-range hybrid HISS; or plain r²SCAN, whose gap is too narrow. The cell has 190 sites, on r²SCAN's lattice, with one mean-value k-point and smooth cutoffs centred on 510 eV (HSE06 and HISS) and 540 eV (DD-r²SCAN and r²SCAN). Each charge's start came from a search of many sites, shapes and spins in r²SCAN and HSE06, on an earlier build. HSE06 relaxed those starts. To find two states that a downhill path joins, one charge's structure is then given the other charge and relaxed. Each method relaxed both states at those spins, and followed each along the line through the minima, with closed shells kept unpolarised. Lower electronic states were searched for at both minima's structures, and not at the other points. The points take a looser SCF tolerance than the default, which moved a test's energy by under 0.2 meV. Where the carrier leaves its orbital on the defect, the difference of the two curves is extended as a straight line. Levels have Kumagai and Oba's correction (Phys. Rev. B 89, 195205), and count from that method's own band edges. The ions beyond the cell are added, as a second vibration that a point charge displaces, to the relaxation energies, Huang–Rhys factors, light, barriers and cross-sections. Cross-sections follow Alkauskas, Yan and Van de Walle (Phys. Rev. B 90, 075202), on each method's anharmonic curves. All take HSE06's electron–phonon coupling with the bands within 26 meV of the edge, uncorrected for the cell's charge, and a point charge's Sommerfeld factor at HSE06's harmonic mean mass. That analysis is by our own code. There is no spin–orbit coupling, dispersion term, vibrational entropy or narrowing of the gap by vibrations.", "lab_check": {"result": "This kind missed most of the marks that were set before it was compared with measurements. Only its levels passed. The figures are HSE06's, mostly for Si, Ge and GaN, and no gate oxide or silicon nitride was checked.", "levels": "Passed in HSE06 and DD-r²SCAN, and missed in the other two. 55 of 57 were found, and missed by 0.13 eV on average (10% of the gap), and by up to 0.67. DD-r²SCAN's missed by 0.13, HISS's by 0.18 and r²SCAN's by 0.28. Differences within a host missed by 0.14 eV, which is 90% of their mean size, though those over 0.2 eV had the right sign in 93% of pairs. The only three in oxides (Ga₂O₃ and ZnO) were all about 0.4 eV too shallow (34 to 71% of their depth). HSE06's gaps of GaN and AlN are 8% too narrow, and the other hybrids' 5 to 16% too wide. Oxides' gaps may be further off.", "relaxation_energies": "Missed. 20 were too large by 0.17 eV on average (53% of the measured mean), as an offset and not a factor, and the other hybrids' were larger still. In GaN about 0.07 eV of that comes from how the measured ones are defined. Changes within a host were good to 28%, and those over 0.1 eV had the right sign in 96% of pairs. Ten phonon energies were 37% too low, largely as they leave out the ions beyond the cell.", "light": "Missed. All 16 energies were too low, by 0.45 eV on average (17%; DD-r²SCAN's missed by 12% and HISS's by 11%) and by up to 1.3 in ZnO, though changes over 0.2 eV within a host all had the right sign. Ten widths in GaN were within 11% on average, but their order was unreliable.", "cross_sections": "Missed badly. 30 of 44 got a value. The 16 that release under three times their relaxation energy were off by a median factor of 10, and by up to 10⁵. The other 14 were off by a median factor of about 6,000, and by up to 10¹⁰ or more, nearly all too low, as were all 7 at attractive centres.", "barriers": "Missed. The cross-sections' own had a value for only 11, which missed by 0.02 eV on average, or as much as their size. Of the 16 classical barriers on the curves, 8 were under 0.1 eV, and the rest were 0.12 to 2.3 eV. So a high barrier or a small cross-section here doesn't show that the real capture is slow."}, "known_error": "A random sample, of 69 levels of 25 defects, was repeated in HSE06 in a cell about twice as large, at one k-point. In gaps over 2 eV the levels moved by 0.3% of the gap on average, the relaxation energies by 1.5% of their mean and the barriers by 5% of theirs. In narrower gaps those were 1.3%, 7% and 27%, the last mostly in a few cases. Cross-sections typically moved under twofold, but at worst by over 10⁵ (in Ge). By the later, fuller set of those repeats, about one in nine distances between the minima, and one in seven Huang–Rhys factors, moved by 10% or more. Searching 26 crossings in all coordinates changed their barriers by about 20% of their mean, and lowered 5 by over 0.1 eV. In a small cell, VASP's HSE06 repeated 172 sums of the two relaxation energies to 0.3% of their mean in the wider gaps, and to 0.5% in the narrower. In one more it ended in another electronic state, and was 55% higher. A barrier that rests on an extended curve is rough. Searching 61 defects again, with three times the random moves, found a lower state at 7 of their 183 stable charges (4%).", "definitions": "Q is the mass-weighted distance along the straight line from the higher charge's minimum (x = 0) to the lower's (x = 1). A charge's relaxation energy is its energy at the other's structure above its own minimum. Its phonon energy is from the cell's curvature along Q about that minimum, and its Huang–Rhys factor counts the phonons in its relaxation. A barrier on the curves is the least classical energy at which the two states meet, with the carrier at its band's edge. Tunnelling or a crossing off the line can make a real activation energy far lower, and a repulsive centre's field adds to it. Marcus's is (released − λ)²/4λ, for the mean relaxation energy λ, where the two are within twofold. A capture is inverted if it releases more than the final charge's relaxation energy. Light's energies are vertical ones, between the level and that band's edge. They're given where they lie in the gap and both charges keep the carrier on the defect, and don't show that it glows. A width is at half height, for a Gaussian. It takes one vibration along the line for all those in the cell, and so is narrower than they would give wherever soft and stiff ones both take part. A cross-section is for direct capture by many phonons alone, into one final structure, and is the coefficient over √(3kT/m), with the density-of-states mass. It leaves out capture through excited or hydrogen-like states, other vibrations, Auger capture and light, so a real one can be far larger. The carrier is taken to be in its band, though many oxides trap holes by themselves. A host's atom between the sites, with an empty site beside it, has sometimes just swung aside by about 1 Å, with its bonds whole. A small v is a vacancy.", "notes_with_values_in_HSE06_unless_they_name_another_method": ["Some of these results are doubtful; see the notes after them."], "band_gap_eV": {"HSE06": 8.11, "DD-r²SCAN": 10.15, "HISS": 9.45, "r²SCAN": 7.15}, "level_above_valence_band_eV": {"HSE06": 0.25, "DD-r²SCAN": 1.09, "HISS": 0.48, "r²SCAN": -0.03}, "distance_between_the_minima_u½Å": {"HSE06": 1.09, "DD-r²SCAN": 1.7, "HISS": 1.19, "r²SCAN": 0.96}, "longest_move_of_an_atom_Å": {"HSE06": 0.07, "DD-r²SCAN": 0.18, "HISS": 0.08, "r²SCAN": 0.07}, "part_of_each_relaxation_energy_from_ions_beyond_the_cell_eV": 0.39, "states": [{"charge": 2, "net_spin_μB": 1, "structure_in_HSE06": "One Zn lies on a 6-fold site of Al, with 5 O at 1.90 to 2.01 Å. A 4-fold site of O is empty, 1.96 Å from the Zn.", "relaxation_is_a_rough_one_from_an_extended_curve_in": "r²SCAN", "relaxation_energy_eV": {"HSE06": 0.77, "DD-r²SCAN": 1.04, "HISS": 0.88, "r²SCAN": 0.67}, "phonon_energy_meV": {"HSE06": 54, "DD-r²SCAN": 53, "HISS": 55, "r²SCAN": 50}, "Huang_Rhys_factor": {"HSE06": 11.0, "DD-r²SCAN": 16.0, "HISS": 13.0, "r²SCAN": 9.3}}, {"charge": 1, "net_spin_μB": 0, "structure_in_HSE06": "One Zn lies on a 6-fold site of Al, with 5 O at 1.91 to 2.11 Å. A 4-fold site of O is empty, 1.94 Å from the Zn.", "relaxation_energy_eV": {"HSE06": 0.88, "DD-r²SCAN": 1.58, "HISS": 1.0, "r²SCAN": 0.76}, "phonon_energy_meV": {"HSE06": 59, "DD-r²SCAN": 60, "HISS": 60, "r²SCAN": 58}, "Huang_Rhys_factor": {"HSE06": 12.0, "DD-r²SCAN": 23.0, "HISS": 14.0, "r²SCAN": 10.0}}], "electron_capture": {"reaction": "Zn_Al–v_O(+2) + e⁻ → Zn_Al–v_O(+1)", "centre": "attractive", "energy_released_eV": {"HSE06": 7.86, "DD-r²SCAN": 9.05, "HISS": 8.97, "r²SCAN": 7.18}, "barrier_on_the_curves_eV": {"HSE06": "over 2.5", "DD-r²SCAN": "over 2.5", "HISS": "over 2.5", "r²SCAN": "over 2.5"}, "Marcus's_barrier_eV": {"HSE06": "over 2.5", "DD-r²SCAN": "over 2.5", "HISS": "over 2.5", "r²SCAN": "over 2.5"}, "emitted_light_eV": {"HSE06": 6.98, "DD-r²SCAN": 7.47, "HISS": 7.97, "r²SCAN": 6.42}, "its_width_at_0_K_eV": {"HSE06": 0.64, "DD-r²SCAN": 0.8, "HISS": 0.67, "r²SCAN": 0.61}, "absorbed_light_that_frees_the_carrier_eV": {"DD-r²SCAN": 10.1}, "doubts_on_the_cross_section": "In HSE06 the capture releases over three times its relaxation energy, where one vibration gives far too little, and other routes usually take over. The coupling along the line is very weak, as it is where symmetry forbids it, so other vibrations, or a band just past the edge, may carry the capture. An attractive centre often captures much faster through its hydrogen-like states.", "direct_multiphonon_cross_section_at_300_K_cm²": {"HSE06": "under 1e-24", "DD-r²SCAN": "under 1e-24", "HISS": "under 1e-24", "r²SCAN": "under 1e-24"}, "in_HSE06": {"coupling_eV_per_u½Å": 0.0006, "coupling_taken_at": "Zn_Al–v_O(+1)", "Sommerfeld_factor_at_300_K": 20.0}}, "hole_capture": {"reaction": "Zn_Al–v_O(+1) + h⁺ → Zn_Al–v_O(+2)", "centre": "repulsive", "energy_released_eV": {"HSE06": 0.25, "DD-r²SCAN": 1.09, "HISS": 0.48, "r²SCAN": -0.03}, "barrier_rests_on_an_extended_curve_in": "r²SCAN", "barrier_on_the_curves_eV": {"DD-r²SCAN": 0.0, "HISS": 0.05}, "Marcus's_barrier_eV": {"HSE06": 0.1, "DD-r²SCAN": 0.01, "HISS": 0.06, "r²SCAN": 0.19}, "emitted_light_eV": {"DD-r²SCAN": 0.05}, "absorbed_light_that_frees_the_carrier_eV": {"HSE06": 1.13, "DD-r²SCAN": 2.68, "HISS": 1.47, "r²SCAN": 0.73}, "direct_multiphonon_cross_section_at_300_K_cm²": {"HSE06": 1.6e-20, "DD-r²SCAN": 6.9e-19, "HISS": 7.1e-20, "r²SCAN": 2.7e-22}, "its_range_among_the_hybrids_in_decades": 1.6, "in_HSE06": {"coupling_eV_per_u½Å": 0.0076, "coupling_taken_at": "Zn_Al–v_O(+2)", "Sommerfeld_factor_at_300_K": 0.0013, "coefficient_at_300_K_cm³_per_s": 1.3e-13, "cross_section_cm²": {"150 K": 1.8e-21, "450 K": 5.3e-20}, "its_activation_energy_near_300_K_eV": 0.08}}, "agreement_between_methods": {"the_level_lies": {"in the gap's lower half": "HSE06, DD-r²SCAN and HISS", "outside the gap": "r²SCAN"}, "the_lower_barrier_on_the_curves_is": {"the hole's": "HSE06, DD-r²SCAN, HISS and r²SCAN"}, "the_electron's_capture_is": {"inverted": "HSE06, DD-r²SCAN, HISS and r²SCAN"}, "the_hole's_capture_is": {"not inverted": "HSE06, HISS and r²SCAN", "inverted": "DD-r²SCAN"}, "range_of_λ_among_the_hybrids_as_percent_of_its_mean": 48}, "atoms_in_HSE06": {"orbital_that_takes_the_carrier": "By Löwdin's projections at x = 0.5 and one k-point, which can make like atoms differ, it has 18% on O3 (mostly p), 17% on O1 (mostly p), 16% on O2 (mostly p), 14% on O5 (mostly p) and 11% on Zn1 (mostly d), and 5% on the half of the atoms that is furthest from the defect.", "bonds_and_near_distances_that_change_most_Å_from_+2_to_+1": ["O5–Zn1 2.007 → 2.106", "O3–Zn1 1.998 → 2.079", "O2–Al7 1.950 → 1.883", "Al6–O5 1.918 → 1.856", "Al5–O1 1.959 → 1.901", "O5–Al4 2.032 → 1.975", "Al1–Zn1 3.764 → 3.717", "Al2–Zn1 3.576 → 3.543", "Al3–Al1 2.892 → 2.912"], "shortest_distances_between_a_vacancy's_neighbours_Å": ["Al–Al 2.89 → 2.91 (2.65 in the perfect crystal)", "Al–Zn 3.02 → 3.02 (2.79 in the perfect crystal)", "Al–Al 3.12 → 3.13 (2.79 in the perfect crystal)", "Al–Zn 3.58 → 3.54 (3.22 in the perfect crystal)", "Al–Zn 3.76 → 3.72 (3.50 in the perfect crystal)", "Al–Al 3.96 → 3.97 (3.50 in the perfect crystal)"], "columns": "atom | place at x = 0, in Å from the defect's middle | move to x = 1, in Å | moments at x = 0 and 1, in μB | Bader charges likewise", "nearest_atoms": ["Zn1 | 0.48 0.73 -0.44 | 0.01 0.01 0.07 | 0.14 0.00 | 1.43 1.33", "O1 | -0.33 2.20 0.44 | -0.02 0.05 0.03 | 0.17 0.00 | -1.47 -1.62", "O2 | 2.15 0.52 0.46 | 0.05 -0.02 0.03 | 0.16 0.00 | -1.48 -1.62", "O3 | 1.19 -0.63 -1.73 | -0.01 -0.03 -0.02 | 0.19 0.00 | -1.49 -1.65", "O4 | 1.17 1.99 -1.84 | 0.00 0.00 0.02 | 0.00 0.00 | -1.66 -1.66", "O5 | -1.05 0.59 -1.73 | -0.03 0.01 -0.04 | 0.16 0.00 | -1.51 -1.66", "Al1 | -2.08 -0.74 1.89 | 0.00 0.01 -0.01 | 0.00 0.00 | 2.57 2.57", "Al2 | 0.58 -2.31 1.44 | 0.01 0.01 -0.01 | 0.00 0.00 | 2.56 2.56", "Al3 | -2.10 -0.73 -1.00 | 0.02 0.03 -0.04 | 0.00 0.00 | 2.57 2.57", "O6 | -2.58 0.47 0.43 | 0.00 0.01 0.00 | 0.00 0.00 | -1.73 -1.73", "O7 | -2.58 -1.93 0.45 | 0.00 0.01 -0.01 | 0.00 0.00 | -1.73 -1.73", "Al4 | 0.45 0.68 -3.09 | -0.01 -0.03 0.07 | 0.00 0.00 | 2.59 2.59", "Al5 | 0.45 3.41 1.77 | -0.02 0.00 -0.01 | 0.00 0.00 | 2.59 2.59", "Al6 | -1.96 2.05 -2.58 | 0.01 -0.02 0.00 | 0.00 0.00 | 2.59 2.59", "Al7 | 2.84 -0.73 1.78 | 0.02 0.01 -0.02 | 0.00 0.00 | 2.59 2.59"]}, "curves_in_HSE06": {"columns": "x | Q in u½Å | the cell's energy in eV above its own minimum, of Zn_Al–v_O(+2) | of Zn_Al–v_O(+1). Brackets mark a point that the curve leaves out, as one charge's electrons are changing their state there or before it, and a dash one that wasn't obtained.", "points": ["-2.42 | -2.64 | 2.609 | 5.730", "-1.80 | -1.96 | 1.407 | 3.811", "-1.19 | -1.30 | 0.608 | 2.336", "-0.59 | -0.64 | 0.147 | 1.232", "0.00 | 0.00 | 0.000 | 0.486", "0.25 | 0.27 | 0.025 | 0.274", "0.50 | 0.54 | 0.099 | 0.122", "0.75 | 0.82 | 0.217 | 0.030", "1.00 | 1.09 | 0.374 | 0.000", "1.54 | 1.67 | (0.771) | 0.141", "2.10 | 2.29 | – | 0.602", "2.68 | 2.91 | – | 1.403", "3.28 | 3.56 | – | 2.605"]}, "host_crystal": {"primitive_cell_Å": ["-4.7596 0.0000 0.0000", "2.3798 -4.1219 0.0000", "-2.3798 1.3740 4.3321"], "supercell_matrix": [[-2, -3, -1], [0, 2, -1], [3, 0, -1]], "nearest_image_Å": 12.7, "means_over_directions_in_r²SCAN": {"optical_permittivity": 3.1, "static_permittivity": 10.1, "mean_longitudinal_optical_phonon_meV": 108}, "masses_of_one_band_and_valley_in_HSE06": {"electron": {"density_of_states": 0.38, "harmonic_mean": 0.38}, "hole": {"density_of_states": 2.1, "harmonic_mean": 0.9}}}, "notes_on_the_results": {"notes_with_values_in_HSE06_unless_they_name_another_method": ["In DD-r²SCAN the carrier moves to other atoms on the way to the valence band, and the curves follow it. Its first orbital might give a lower barrier.", "In r²SCAN the level lies outside the gap, so one of the two charges would give up its carrier to a band."]}, "run_times": ["HSE06 relaxation and search for lower electronic states in our DFT code, 3 runs (189 atoms): 21 to 28 s each on one H100.", "HSE06 in our DFT code: both charges' relaxations, the points of both curves, and the searches for lower electronic states (189 atoms): 193 s on one H100.", "HSE06 relaxation of the perfect supercell, and band edges in the primitive cell, in our DFT code (190 atoms): 22 s on one H200.", "HSE06 electron–phonon couplings with the band edges in our DFT code (189 atoms): 111 s on one H100.", "DD-r²SCAN in our DFT code: both charges' relaxations, the points of both curves, and the searches for lower electronic states (189 atoms): 246 s on one H100.", "DD-r²SCAN relaxation of the perfect supercell, and band edges in the primitive cell, in our DFT code (190 atoms): 14 s on one H200.", "HISS in our DFT code: both charges' relaxations, the points of both curves, and the searches for lower electronic states (189 atoms): 214 s on one H100.", "HISS relaxation of the perfect supercell, and band edges in the primitive cell, in our DFT code (190 atoms): 28 s on one H200.", "r²SCAN in our DFT code: both charges' relaxations, the points of both curves, and the searches for lower electronic states (189 atoms): 612 s on 32 vCPUs (AMD EPYC 9755).", "r²SCAN relaxation of the perfect supercell, and band edges in the primitive cell, in our DFT code (190 atoms): 12 s on 32 vCPUs (AMD EPYC)."]}